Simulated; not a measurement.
{"formula": "AsTeS2", "space_group": "P1", "property": "dielectric response", "method": {"name": "r²SCAN perturbation theory for the field, and r²SCAN+rVV10 finite displacements for the vibrations, at 0 K", "program": "dft", "known_error": "In our tests against measurements, in r²SCAN, electronic permittivities of main-group and closed-shell compounds were typically 4% too high (65 crystals), and static ones under 20 were 4% off (85, mostly measured at room temperature)."}, "notes": ["In our tests on crystals that have gaps under 1.5 eV and no Pb or Bi, the electronic permittivity was up to 40% off.", "The indices and the reflectance, at normal incidence, hold well below the gap and above the vibrations, and the polarisability is by Clausius and Mossotti's relation. A single permittivity is a mean over directions, and the single index and the reflectance follow from the mean electronic permittivity. The principal indices are listed lowest first, and the birefringence is their spread.", "Tensors have x along a and y in the plane of a and b, and a Born tensor is that of the atom at its site's listed position, with a row for each direction of the field. An element's sites are numbered in the structure's order.", "The listed frequencies are harmonic, at Γ and transverse, with each degenerate set given once. Stability away from Γ wasn't calculated.", "The static permittivity is for a cell that keeps its shape, so it leaves out any part from a piezoelectric strain.", "The values leave out spin–orbit coupling.", "The remaining notes are on the crystal's structure and ground state.", "Without spin–orbit coupling, a narrow gap in r²SCAN+rVV10 of a compound of Sb, Te, Hg or Tl can be too wide as well as too narrow."], "caution": "Some of these results are doubtful; see the notes after them.", "values": {"static_permittivity": 9.43, "electronic_permittivity": 7.81, "ionic_permittivity": 1.62, "refractive_index": 2.79, "principal_refractive_indices": [2.372, 2.823, 3.134], "birefringence": 0.762, "reflectance_below_the_gap": 0.224, "electronic_polarisability_Å3_per_formula_unit": 19.3, "static_permittivity_tensor": [[7.53, 0.69, 0.15], [0.69, 11.3, 0.1], [0.15, 0.1, 9.43]], "electronic_permittivity_tensor": [[5.75, 0.69, 0.1], [0.69, 9.7, -0.13], [0.1, -0.13, 7.97]], "born_charges_e": [{"site": "As1", "mean": 1.93, "tensor": [[2.31, -0.69, 0.67], [0, 1.65, 0.29], [-0.34, 0.53, 1.84]]}, {"site": "As2", "mean": 1.81, "tensor": [[2.33, 0.72, -0.62], [-0.08, 1.16, 0.09], [0.5, 0.81, 1.92]]}, {"site": "Te1", "mean": 0.61, "tensor": [[0.05, -0.04, 0.19], [0.13, 0.54, -1.41], [0.8, 0, 1.23]]}, {"site": "Te2", "mean": 0.63, "tensor": [[0.02, 0.14, -0.16], [0.23, 0.31, 0.12], [-0.81, -0.07, 1.57]]}, {"site": "S1", "mean": -1.2, "tensor": [[-0.6, -0.39, -0.1], [-0.35, -0.96, 0.74], [-0.36, -0.1, -2.05]]}, {"site": "S2", "mean": -1.43, "tensor": [[-1.72, 1.03, 0.29], [0.3, -1.11, -0.05], [0.67, -0.44, -1.47]]}, {"site": "S3", "mean": -1.4, "tensor": [[-1.78, -1.1, -0.31], [-0.46, -1.09, -0.06], [-0.71, -0.63, -1.33]]}, {"site": "S4", "mean": -0.95, "tensor": [[-0.62, 0.32, 0.03], [0.23, -0.5, 0.28], [0.25, -0.1, -1.72]]}], "infrared_active_frequencies_cm-1": [43, 51, 59, 65, 86, 93, 118, 125, 142, 153, 167, 171, 179, 285, 312, 315, 338, 342, 349, 362, 372], "permittivity_that_each_adds": [0.05, 0.09, 0.0, 0.2, 0.02, 0.06, 0.08, 0.14, 0.02, 0.0, 0.06, 0.05, 0.03, 0.32, 0.02, 0.34, 0.05, 0.01, 0.0, 0.02, 0.04], "other_optical_frequencies_cm-1": [], "highest_polar_longitudinal_frequency_cm-1": 376}, "structure": {"cell": {"a": 4.69, "b": 5.939, "c": 8.719, "alpha": 89.66, "beta": 103.19, "gamma": 80.17}, "sites": [["As", "1a", 0, 0, 0], ["As", "1a", 0.5466, 0.5729, 0.9032], ["Te", "1a", 0.1505, 0.0388, 0.4336], ["Te", "1a", 0.3268, 0.5675, 0.4662], ["S", "1a", 0.1591, 0.5255, 0.7042], ["S", "1a", 0.2487, 0.6364, 0.0786], ["S", "1a", 0.58, 0.9339, 0.8266], ["S", "1a", 0.7599, 0.0536, 0.1997]], "relaxed_in": "r²SCAN+rVV10", "starting_structure": "a calculated one from the Alexandria database"}, "ground_state": {"method": "r²SCAN+rVV10", "program": "dft", "energy_above_hull_meV_per_atom": 63, "magnetic_order": "none"}, "notes_on_the_results": {"notes": ["Light that passes straight through the layers has indices of 2.386 and 2.823, which differ by 0.437. The least direct gap is only 1.15 eV in r²SCAN, whose gaps are usually too narrow, so the electronic permittivity and the figures that follow from it may be too large. In our tests r²SCAN's ε∞ was 7% above measurement in GaAs, but 29% in Cu₂O, whose band edge has d states.", "For a field straight across the layers the static permittivity is 11.3. Of the 1.62 that the ions add to the mean permittivity, 0.34 comes from the vibration at 315 cm⁻¹ (kinetic energy 78% S and 18% As), 0.32 from that at 285 cm⁻¹ (75% S and 25% As) and 0.20 from that at 65 cm⁻¹ (51% Te, 26% As and 23% S). The polar vibrations' mean frequency, weighted by what each adds and taken over inverse squares, is 113 cm⁻¹. That leaves out those under 51 cm⁻¹, which together add only 0.05.", "The lowest optical vibration's kinetic energy is 58% Te, 24% As and 18% S, and the highest one's 75% S and 25% As.", "The remaining notes are on the crystal's structure and ground state.", "The crystal's relaxation moved far from the starting structure.", "Started from a learned potential's guess instead, DFT relaxes the crystal into another form, with space group P1 and 29.14 Å³ per atom, which is 13 meV per atom lower, and which the energy above the hull doesn't count."]}, "run_times": {"this_property": ["r²SCAN+rVV10 finite-difference Γ-point phonons with their ground state (8 atoms, 108 k-points): 3.4 min on 16 vCPUs (AMD EPYC).", "r²SCAN DFPT permittivity and Born charges with their ground state (8 atoms, 108 k-points, 208-point k-mesh for the density and further k-points of its own for the field's response): 6.5 min on 4 vCPUs (Intel Xeon 6975P-C).", "Together these used 80 vCPU-minutes."]}}